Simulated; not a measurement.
{"formula": "Sr2LaGaO5", "space_group": "Fmmm", "property": "relaxed structure and formation energy", "method": {"name": "r²SCAN", "program": "dft", "known_error": "On oxides and halides in our tests, it missed measured formation enthalpies by 0.07 eV per atom and volumes by 1% on average. Its competing phases and elements may have used any of our builds. Put on one zero, their energies agreed within 0.13 meV per atom in nine of ten, but about one magnetic run in fifty ended in another state."}, "notes": ["The hull is built from a list of measured and predicted phases of these elements, in the same method. Most of those were relaxed by a learned potential and then loosely by DFT, which in a few left the potential's cell as it was.", "A label such as Sr1 counts that element's sites, in the structure's order.", "Our list of phases has no other structure of this formula, so none was compared.", "The relaxed crystal is itself among the listed phases, one from the Materials Project.", "The gap in r²SCAN is typically 20 to 30% too narrow, by our tests."], "caution": "Some of these results are doubtful; see the notes after them.", "structure": {"cell": {"a": 9.583, "b": 9.702, "c": 11.353}, "sites": [["Sr", "8f", 0.25, 0.25, 0.25], ["Sr", "8g", 0.1734, 0, 0], ["La", "8h", 0, 0.3208, 0], ["Ga", "8i", 0, 0, 0.2486], ["O", "8e", 0.25, 0.25, 0], ["O", "16m", 0, 0.1474, 0.1463], ["O", "16n", 0.1429, 0, 0.356]], "relaxed_in": "r²SCAN", "before_relaxation": {"source": "a calculated one from the Materials Project", "space_group": "Fmmm", "cell": {"a": 9.694, "b": 9.763, "c": 11.455}, "sites": [["Sr", "8f", 0.25, 0.25, 0.25], ["Sr", "8g", 0.1758, 0, 0], ["La", "8h", 0, 0.3192, 0], ["Ga", "8i", 0, 0, 0.2483], ["O", "8e", 0.25, 0.25, 0], ["O", "16m", 0, 0.148, 0.1452], ["O", "16n", 0.1423, 0, 0.3561]]}}, "values": {"formation_energy_eV_per_atom": -2.984, "energy_above_hull_meV_per_atom": 4, "cohesive_energy_eV_per_atom": 5.71, "band_gap_eV": 3.96, "gap_is_direct": false, "least_direct_gap_eV": 4.06, "density_g_per_cm3": 5.84, "volume_Å3_per_atom": 14.66, "magnetic_order": "none", "dimensions_of_bonding": 3, "is_polar": false, "nearest_neighbours_Å": {"Ga–O": 1.83, "La–O": 2.36, "Sr–O": 2.4}, "neighbours": {"Sr1": "10 O (2 at 2.84, 4 at 2.85 and 4 at 2.90 Å)", "Sr2": "8 O (2 at 2.40, 2 at 2.53 and 4 at 2.75 Å)", "La": "8 O (2 at 2.36, 2 at 2.49 and 4 at 2.75 Å)", "Ga": "4 O (2 at 1.83 and 2 at 1.84 Å) [GaO₄ tetrahedron, angles 97 to 115°]", "O1": "2 La at 2.49 Å and 4 Sr (2 at 2.53 and 2 at 2.84 Å)", "O2": "1 Ga at 1.84 Å, 1 La at 2.36 Å and 4 Sr (2 at 2.75 and 2 at 2.85 Å)", "O3": "1 Ga at 1.83 Å, 3 Sr (1 at 2.40 and 2 at 2.90 Å) and 2 La at 2.75 Å"}, "shortest_distances_of_other_pairs_Å": {"Sr–Ga": 3.28, "Sr–Sr": 3.32, "La–Ga": 3.34, "La–La": 3.48, "Sr–La": 3.53}, "lowest_mixture_of_other_formulas": [{"formula": "SrLaGaO4", "space_group": "I4mm", "share_of_atoms": 0.778, "formation_energy_eV_per_atom": -2.992, "structure_is_from": "the Materials Project"}, {"formula": "SrO", "space_group": "Fm-3m", "share_of_atoms": 0.222, "formation_energy_eV_per_atom": -2.976, "structure_is_from": "the Materials Project"}], "energy_above_that_mixture_meV_per_atom": 4}, "notes_on_the_results": {"notes": ["A learned potential took the relaxation's first steps, and DFT finished it. Its relaxation looked for no distortion of lower symmetry, except any that an order of spins or orbitals brings. A separate calculation of its harmonic phonons, in the same method, gave an imaginary mode. That may mean that the crystal would distort at 0 K. These values are for the structure as given.", "Through its 10 O, Sr1 shares faces with 4 Sr and 4 La, edges with 4 Sr and 4 Ga, and corners with 6 Sr and 4 La. Through its 8 O, Sr2 shares faces with 5 Sr and 4 La, edges with 2 Ga, and corners with 6 Sr and 2 Ga. Through its 8 O, La shares faces with 8 Sr and 1 La, edges with 2 Ga, and corners with 4 Sr, 2 La and 2 Ga. Through its 4 O, Ga shares edges with 6 Sr and 2 La, and corners with 2 Sr and 2 La.", "The formation energy is relative to fcc Sr (ferromagnetic in r²SCAN, unlike the real metal; the moments lower that metal by about 8 meV per Sr atom), double hcp La, α-Ga and O₂ molecules.", "No moments survive from a start with parallel spins.", "The band gap is indirect, from Γ to the zone-boundary point k = (0, 0, 1). The least direct gap lies at the zone-boundary point k = (0, 0, 1). Here k is in the reciprocal axes of the conventional cell."]}, "run_times": {"relaxation_and_ground_state": ["r²SCAN single point, 2 runs (18 atoms): 8 s (32 k-points, spin-polarised) and 14 s (144 k-points) on 4 vCPUs.", "r²SCAN relaxation (18 atoms, 32 k-points, 5 steps): 10 s on 4 vCPUs (Intel Xeon 6975P-C).", "r²SCAN single point with band energies, 2 runs (18 atoms, 32 k-points): 10 s (bands at 8 k-points) and 11 s (bands at 46 k-points) on 4 vCPUs.", "Together these used 3.5 vCPU-minutes."]}}